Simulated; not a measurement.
{"formula": "ZrBr3", "space_group": "P6_3/mcm", "property": "surface energy and band edges", "of": {"face": "(2 1 -3 0)", "termination": "0.5 Br (out of ZrBr), with half a plane of Br at 0.72 Å, half a plane of Br at 1.44 Å, ZrBr0.5 (out of ZrBr) at 2.18 Å and Br at 2.91 Å beneath it as cut"}, "method": {"name": "r²SCAN+rVV10 on a slab, with HSE06 for the band edges that are marked so", "program": "dft"}, "notes": ["The cut isn't flat, but goes round some atoms.", "The cut breaks no bond between nearest neighbours.", "The slab is bare and stoichiometric. A learned potential (PET-OMat) chose its cut and starting positions, from which r²SCAN+rVV10 relaxed it, with its middle held.", "The remaining notes are on the crystal's structure and ground state.", "r²SCAN+rVV10 can choose the wrong magnetic order, or give one to a crystal that really has none."], "caution": "Some of these results are doubtful; see the notes after them.", "structure": {"cell": {"a": 6.748, "c": 6.211}, "sites": [["Zr", "2b", 0, 0, 0], ["Br", "6g", 0.3267, 0, 0.25]], "relaxed_in": "r²SCAN+rVV10", "starting_structure": "a calculated one from the Materials Project", "slab": {"atoms": 80, "thickness_A": 22.1, "surface_cell": {"a": 6.21, "b": 17.85, "gamma": 90.0}}}, "values": {"surface_energy_J_per_m2": null, "ionisation_energy_eV": null, "electron_affinity_eV": null}, "ground_state": {"method": "r²SCAN+rVV10", "program": "dft", "energy_above_hull_meV_per_atom": 0, "magnetic_order": "antiferromagnetic"}, "notes_on_the_results": {"notes": ["The slab, or the cell that it's set against, may not have kept the crystal's state of spins and orbitals, since the slab has under a quarter of that cell's gap. So its figures are unreliable, and none is given as a value.", "The remaining notes are on the crystal's structure and ground state.", "In r²SCAN+rVV10, a gap as narrow as this crystal's is often half the real one, or less."], "on_the_method": {"known_error": "None applies, since it gives no value."}}, "run_times": {"this_property": ["The learned potential PET-OMat, first guess at the structure, which DFT may not use (16 atoms): 8 s on 4 vCPUs (AMD EPYC).", "The learned potential PET-OMat, screening and relaxations of candidate slabs, 3 runs (at most 96 atoms): from 77 s (1 face) to 6.1 min (13 faces) on 16 vCPUs, summing to 8.9 min.", "r²SCAN+rVV10 relaxation in a fixed cell, 8 runs (spin-polarised, cell with vacuum): from 17 s (16 atoms, 16 k-points, 3 steps) to 6.1 min (48 atoms, 8 k-points, 8 steps) on 16 vCPUs (AMD EPYC), summing to 18 min.", "r²SCAN+rVV10 single point, 19 runs: from 6 s (16 atoms, 75 k-points, spin-polarised) to 2.9 min (80 atoms, 10 k-points, spin-polarised, cell with vacuum) on 16 vCPUs, summing to 11 min.", "r²SCAN+rVV10 single point, 3 runs (16 atoms): from 9 s (9 k-points, cell with vacuum) to 15 s (75 k-points) on 4 vCPUs (AMD EPYC), summing to 35 s.", "r²SCAN+rVV10 single point with band energies, 5 runs: from 9 s (16 atoms, 75 k-points, bands at 1 k-point, spin-polarised) to 2.1 min (80 atoms, 10 k-points, bands at 14 k-points, cell with vacuum) on 16 vCPUs (AMD EPYC), summing to 3.6 min.", "r²SCAN+rVV10 single point with band energies (16 atoms, 18 k-points, bands at 1 k-point, spin-polarised): 15 s on 4 vCPUs (AMD EPYC).", "HSE06 single point with band energies (16 atoms, 18 k-points, bands at 3 k-points, spin-polarised): 28 s on 16 vCPUs (AMD EPYC).", "HSE06 single point, 3 runs (cell with vacuum): from 39 s (16 atoms, 9 k-points) to 1.8 min (48 atoms, 3 k-points) on 16 vCPUs, summing to 3.8 min.", "Together these used 12 vCPU-hours.", "These runs were for 3 cuts of its faces together."]}}